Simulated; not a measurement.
{"subject": "2H-MoS₂ with Re on 3.12% of the Mo sites (5.8×10²⁰ cm⁻³)", "series": ["Dopants on 3.12% of the Mo sites of 2H-MoS₂ (5.8×10²⁰ cm⁻³)", "Re on Mo in 2H-MoS₂"], "host": {"name": "2H-MoS₂", "space_group": "P6_3/mmc", "conventional_vectors_ang": {"a": [3.173, 0.0, 0.0], "b": [-1.587, 2.748, 0.0], "c": [0.0, 0.0, 12.436]}, "about": "Its lattice was relaxed beforehand in our DFT code, with r²SCAN+rVV10. It's the bulk layered crystal, and not a monolayer. Where the cell has several layers, only one holds a dopant.", "conduction_edge_at": "0.53 of the way from Γ to K", "valence_edge_at": "Γ"}, "cell": {"about": "One neutral dopant in a periodic cell with the undoped lattice, so the dopants form an ordered array, all of them substitutional, with no pairs, clusters or compensating defects. It doesn't show whether so much can be dissolved, or how much of it would be active in a real sample. In particular, one neutral dopant can't form a negative DX centre by taking another's electron.", "formula": "Mo31S64Re", "nearest_dopants_apart_ang": 12.4, "vectors_ang": [[0.0, 0.0, -12.436], [6.346, -10.992, 0.0], [-6.346, -10.992, 0.0]]}, "structure": {"method": "r²SCAN+rVV10 in VASP 6.6.1 (our patched build), on a k-mesh of 3×3×3, through Γ, with our own optimiser. PBEsol first relaxed 6 starts with no symmetry in a cell of 72 atoms: the dopant on its site, with its neighbours moved out or in, with a bond broken in either of two ways, and shaken. r²SCAN+rVV10 then relaxed the lowest few there, each with the symmetry that it nearly had, and the best once more with no symmetry and a bond stretched. The lowest, and up to three others that might be lower at this concentration, were then relaxed in this cell. A form with less symmetry is taken only if it's lower by about 0.03 eV. In r²SCAN+rVV10, a dopant whose valence differs from the replaced atom's began with a moment, and unless one is given lost it, or was lower without it. A hybrid's own relaxation, which wasn't run, might trap a carrier that this leaves free.", "site": "Mo site, beside 6 S", "point_group": "-6m2", "keeps_the_site's_symmetry": true, "dopant's_move_ang": 0.0, "bonds_ang": ["S 2.385", "S 2.385", "S 2.385", "S 2.385", "S 2.385", "S 2.385"], "the_replaced_atom's_bonds_ang": ["S 2.405", "S 2.405", "S 2.405", "S 2.405", "S 2.405", "S 2.405"], "atoms_near_the_dopant_ang": ["Re 0.000 0.000 0.000", "S 0.000 1.816 1.546", "S 0.000 1.816 -1.547", "S -1.573 -0.908 1.546", "S -1.573 -0.908 -1.547", "S 1.573 -0.908 1.546", "S 1.573 -0.908 -1.547", "Mo -1.580 -2.754 0.000", "Mo 1.594 2.745 0.000", "Mo 1.580 -2.754 0.000", "Mo 3.175 0.008 0.000", "Mo -1.594 2.745 0.000", "Mo -3.175 0.008 0.000", "S 0.000 -3.669 1.562", "S 0.000 -3.669 -1.562", "S 3.177 1.834 1.562", "S 3.177 1.834 -1.562", "S -3.177 1.834 1.562", "S -3.177 1.834 -1.562"]}, "lattice_strain": {"method": "r²SCAN+rVV10 in VASP 6.6.1 (our patched build): the doped cell's stress, less the undoped cell's and corrected for the plane waves' cutoff and the forces left on its atoms, over the host's stiffness. This is the strain that would free the cell, to first order, averaged over the dopant's orientations. It includes the free carriers' own effect. The bands below are at the undoped lattice, and the gap's further change is the undoped host's under this strain, in r²SCAN+rVV10.", "known_error": "Against measured lattices, for 17 dopants in Si, Ge, diamond, GaAs, GaSb and two oxides, the median error in the strain over the dopants' density was 0.25 Å³, or 9%, with every sign right, which passed our check. In those oxides, Nb's in SrTiO₃ was 1% too large, and Sn's in In₂O₃ 37% too small. It has no layered host. ", "mean_linear_strain_percent": -0.041, "by_axis_percent": {"across c": 0.016, "along c": -0.153}, "linear_strain_over_the_dopants'_density_ang3": -0.7, "gap's_further_change_eV": -0.009}, "bands": {"method": "Each method is a self-consistent run in VASP 6.6.1 (our patched build) on the structure above, with a Gaussian smearing of 0.08 eV and no spin–orbit coupling. Our own script unfolds its orbitals by projecting them on the host's Bloch states. A doped cell's band edge is where most of the weight of the host's edge state has gone, so the dopant's own states may lie in the gap beyond it. Where the dopant splits degenerate states, an edge or valley is the mean of those that fold onto one k-point of the cell. Changes are from the same cell with no dopant, and an edge's own shift is against the mean potential at the cores of the host's atoms beyond the dopant's neighbours. A share on an atom is that of the weight within all the atoms' spheres. Carriers count as free where over half of their orbital (or 35%, if that gives a whole number of them) lies on the host's few states nearest the edge, or nearly all on its nearest dozen, and the edge itself holds some. Two filled orbitals that share one such state evenly count as one. The plane waves reach 330 eV, with the PAW files Mo_sv, Re_pv and S_GW. The undoped host's Fermi surface for that many carriers comes from fine k-meshes of its primitive cell, in the same method, at 0 K, and gives the rigid bands' values. The unfolded band's shift and slope at 2 pairs of k-points then give the values with the dopant, and those with the same carriers in a uniform background in its place. Those points lie away from the array's Bragg planes, on HSE06's surface for the nearest of 0.5, 1, 2 or 3 carriers in the cell. An ordered array also slows an orbital just by mixing in the host's states that it folds nearby, as a random alloy wouldn't. So the slope is divided by that which the same mixture of up to 14 of the nearest would have in the rigid bands. The Fermi level and the edges keep the array's repulsion between those states, except among nearly level ones, whose mean is taken. The optical mass is ne²/ε₀ωp², with ωp unscreened, so a measured plasma edge lies lower by about √ε∞. It has no enhancement by phonons. None of these functionals has the carriers' dynamical screening, which narrows a real doped crystal's gap, and only the hybrid has part of their exchange.", "known_error": "The masses missed our check against measured plasma energies: for 10 pairs of host and dopant, HSE06's median error was 32%, and the meta-GGAs' 19 to 34%. In HSE06, Mo in In₂O₃ got no mass, and counts as a miss. P in Ge was within 1%, Sn in In₂O₃ about 10% too light, C in GaAs 45% too heavy, and Nb in SrTiO₃ 65% too light. Two labs' masses for Al in ZnO themselves differ by a factor of 1.8. The rise of the absorption edge, or of the Fermi level over the valence edge, missed our check: for 10 donors in oxides and GaN, HSE06's was always above the measured one, by a median of 0.24 eV, or 82%, and the meta-GGAs' by 0.23 to 0.29 eV. It had the right order in 39 of the 41 pairs of one lab's samples that differ by over 0.05 eV. The gap's narrowing by carriers missed our check: for Si in β-Ga₂O₃ and Zn in GaAs, HSE06 gave only about 12% of that inferred from measurements, and the meta-GGAs about 5%. In our tests on F in ZnO and Al in Si, a cutoff of 620 eV with finer grids moved the meta-GGAs' change of gap, Fermi level and mass by at most 1%. For Al in 54 atoms of Si, a finer k-mesh moved HSE06's by 3%, 1% and under 1%. The array's shape matters. For 147 dopants in two shapes of cell, scaled to one concentration, r²SCAN's change of gap differed by a median of 0.012 eV (28% of it), and for one in ten by over 0.04 eV, or more than its own size. Between two shapes of cell, for 120 donors and acceptors in r²SCAN, the dopant's effect on the Fermi level differed by a median of 0.006 eV (2% of its depth), and for one in ten by over 0.04 eV (9%). Its effect on the mass differed by under 4% of the mass for nine in ten. ", "r²SCAN, a meta-GGA": {"k_mesh": "4×4×4, shifted off Γ", "spin": "It was started with a moment, and lost it.", "outcome": "Each dopant gives 1 free electron to the host's conduction band, or 5.8×10²⁰ cm⁻³.", "undoped_gap_eV": 1.03, "gap_change_eV": -0.005, "conduction_edge": {"shift_eV": -0.032, "weight_kept_percent": 88, "on_the_dopant_percent": 6.8, "split_between": [{"shift_eV": -0.049, "weight_percent": 72}, {"shift_eV": -0.001, "weight_percent": 26}]}, "valence_edge": {"shift_eV": -0.027, "weight_kept_percent": 99, "on_the_dopant_percent": 1.7}, "next_valleys": [{"band": "conduction", "at": "K", "from_the_edge_when_undoped_eV": 0.064, "change_eV": -0.018}], "free_electrons": {"undoped_in_a_uniform_background": {"gap_change_eV": -0.003, "fermi_level_above_the_conduction_edge_eV": 0.092, "optical_mass_in_electron_masses": 0.697, "unscreened_plasma_energy_eV": 1.07}, "undoped_with_rigid_bands": {"fermi_level_above_the_conduction_edge_eV": 0.091, "optical_mass_in_electron_masses": 0.7, "optical_mass_by_axis": {"across c": 0.635, "along c": 0.88}, "unscreened_plasma_energy_eV": 1.07, "states_at_the_fermi_level_per_eV_cm3": 1.3e+22}, "rigid_bands'_change_with_spin_orbit_coupling": {"fermi_level's_depth_eV": 0.0, "optical_mass_percent": 0}}, "notes": ["We couldn't follow the unfolded band at the sampled k-points, where the dopant mixes strongly with it or another band crosses it, so it's given no Fermi level or mass.", "It may also have a state with a moment, as another method does. Their energies weren't compared."]}, "TASK, a meta-GGA made for band gaps": {"k_mesh": "4×4×4, shifted off Γ", "spin": "It was started with a moment, and lost it.", "outcome": "Each dopant gives 1 free electron to the host's conduction band, or 5.8×10²⁰ cm⁻³.", "undoped_gap_eV": 1.225, "gap_change_eV": -0.009, "conduction_edge": {"shift_eV": -0.036, "weight_kept_percent": 96, "on_the_dopant_percent": 7.4}, "valence_edge": {"shift_eV": -0.028, "weight_kept_percent": 99, "on_the_dopant_percent": 1.7}, "next_valleys": [{"band": "conduction", "at": "K", "from_the_edge_when_undoped_eV": -0.072, "change_eV": -0.017}], "free_electrons": {"with_the_dopant": {"optical_mass_in_electron_masses": 0.778, "unscreened_plasma_energy_eV": 1.01}, "undoped_in_a_uniform_background": {"gap_change_eV": -0.006, "fermi_level_above_the_conduction_edge_eV": 0.016, "optical_mass_in_electron_masses": 0.725, "unscreened_plasma_energy_eV": 1.05}, "undoped_with_rigid_bands": {"fermi_level_above_the_conduction_edge_eV": 0.016, "optical_mass_in_electron_masses": 0.732, "optical_mass_by_axis": {"across c": 0.5, "along c": 10.1}, "unscreened_plasma_energy_eV": 1.04, "states_at_the_fermi_level_per_eV_cm3": 9.6e+21}}, "band_at_the_fermi_surface": {"slope_over_the_undoped_band's": 0.94, "at_each_pair_of_k_points": [0.95, 0.93], "with_only_the_seven_nearest_put_down_to_the_array": 0.92, "with_the_array's_own_slowing": 0.92, "weight_kept_percent": 70, "on_the_dopant_percent": 12.0, "mostly_in_its_shell": "d", "on_the_replaced_atom_when_undoped_percent": 2.3}, "notes": ["It's given no Fermi level with the dopant, since in such layered cells the sampled k-points often disagree with the cell's own k-mesh. Its mass rests on the same points, and so is uncertain.", "It may also have a state with a moment, as another method does. Their energies weren't compared.", "The mass with the dopant is rough, and may change much with the cell, since the band keeps only 70% of its weight at the sampled k-points.", "In this method the undoped conduction band has another state 0.07 eV further into the gap than the edge that is followed, and so a narrower gap than is given."]}, "LAK, a meta-GGA made for gaps and bonding": {"k_mesh": "4×4×4, shifted off Γ", "spin": "It was started with a moment, and the array's moments are all parallel. An edge's level is the two spins' mean.", "outcome": "Each dopant gives 1 free electron to the host's conduction band, or 5.8×10²⁰ cm⁻³.", "moment_bohr_magnetons": {"cell": 0.73, "in_the_dopant's_sphere": 0.29, "in_its_neighbours'": 0.02}, "undoped_gap_eV": 1.08, "gap_change_eV": -0.004, "conduction_edge": {"shift_eV": -0.031, "weight_kept_percent": 93, "on_the_dopant_percent": 6.5, "split_in_the_majority_spin_between": [{"shift_eV": -0.063, "weight_percent": 58}, {"shift_eV": -0.014, "weight_percent": 35}], "minority_spin_over_majority_eV": 0.026}, "valence_edge": {"shift_eV": -0.027, "weight_kept_percent": 99, "on_the_dopant_percent": 1.7, "minority_spin_over_majority_eV": 0.035}, "next_valleys": [{"band": "conduction", "at": "K", "from_the_edge_when_undoped_eV": 0.038, "change_eV": -0.018}], "free_electrons": {"with_the_dopant": {"optical_mass_in_electron_masses": 0.756, "unscreened_plasma_energy_eV": 1.02}, "undoped_in_a_uniform_background": {"gap_change_eV": -0.001, "fermi_level_above_the_conduction_edge_eV": 0.078, "optical_mass_in_electron_masses": 0.712, "unscreened_plasma_energy_eV": 1.06}, "undoped_with_rigid_bands": {"fermi_level_above_the_conduction_edge_eV": 0.077, "optical_mass_in_electron_masses": 0.714, "optical_mass_by_axis": {"across c": 0.613, "along c": 1.07}, "unscreened_plasma_energy_eV": 1.05, "states_at_the_fermi_level_per_eV_cm3": 1.3e+22}}, "band_at_the_fermi_surface": {"slope_over_the_undoped_band's": 0.98, "at_each_pair_of_k_points": [0.98, 0.97], "with_only_the_seven_nearest_put_down_to_the_array": 0.97, "with_the_array's_own_slowing": 0.98, "weight_kept_percent": 81, "on_the_dopant_percent": 8.1, "mostly_in_its_shell": "d", "on_the_replaced_atom_when_undoped_percent": 2.3}, "notes": ["It's given no Fermi level with the dopant, since in such layered cells the sampled k-points often disagree with the cell's own k-mesh. Its mass rests on the same points, and so is uncertain.", "The mass with the dopant is rough, and may change much with the cell, since the band keeps only 67% of its weight at the sampled k-points."]}, "no_result": {"HSE06": "It wasn't run in this cell."}, "agreement": "The methods agree on the number of free carriers. At the undoped lattice the gap changes by no more than 0.01 eV in r²SCAN, TASK and LAK. Against the rigid bands', the optical mass changes by no more than 8% in TASK and LAK."}, "run_times": ["PBEsol relaxation of a doped cell in VASP, 6 runs (72 atoms): 590 to 1,371 s each on 16 vCPUs (AMD EPYC, Intel Xeon).", "r²SCAN+rVV10 relaxation of a doped cell in VASP, 5 runs (72 to 96 atoms): 796 to 3,316 s each on 32 vCPUs (AMD EPYC, Intel Xeon).", "r²SCAN bands of the doped cell in VASP, 2 runs (96 atoms): 1,442 to 3,232 s each on 32 vCPUs (AMD EPYC, Intel Xeon).", "r²SCAN+rVV10 stress of the doped cell in VASP (96 atoms): 9,430 s on 32 vCPUs (AMD EPYC).", "r²SCAN+rVV10 stress of the undoped cell in VASP (96 atoms): 2,568 s on 32 vCPUs (Intel Xeon).", "r²SCAN bands of the undoped cell in VASP (96 atoms): 974 s on 32 vCPUs (AMD EPYC).", "r²SCAN bands of the undoped cell with carriers in a uniform background in VASP (96 atoms): 1,578 s on 32 vCPUs (AMD EPYC).", "TASK bands of the doped cell in VASP (96 atoms): 2,945 s on 32 vCPUs (AMD EPYC).", "TASK bands of the undoped cell in VASP (96 atoms): 1,258 s on 32 vCPUs (Intel Xeon).", "TASK bands of the undoped cell with carriers in a uniform background in VASP (96 atoms): 1,145 s on 32 vCPUs (Intel Xeon).", "LAK bands of the doped cell in VASP (96 atoms): 1,840 s on 32 vCPUs (AMD EPYC).", "LAK bands of the undoped cell in VASP (96 atoms): 1,084 s on 32 vCPUs (AMD EPYC).", "LAK bands of the undoped cell with carriers in a uniform background in VASP (96 atoms): 830 s on 32 vCPUs (AMD EPYC)."]}